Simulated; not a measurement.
{"formula": "Li5Pd6Sn", "space_group": "Cmmm", "property": "plasma frequency and Fermi velocity", "method": {"name": "r²SCAN", "program": "The DFT code and BoltzTraP2 26.3.1", "known_error": "In our tests on 28 metals, its plasma frequencies missed the measured ones by 13% in the median and were mostly too high, most of all in the magnets Fe and FeSn, at 1.7 and 2.6 times the measured."}, "notes": ["BoltzTraP2 interpolated the bands from 1463 irreducible k-points. The sums over the Fermi surface are at 300 K, without spin–orbit coupling. The plasma frequency is Drude's, unscreened. All electrons are taken to have one mean free path λ, which isn't calculated. Correlations that make electrons heavier are left out."], "values": {"plasma_frequency_eV": 5.08, "rms_fermi_velocity_1e5_m_per_s": 7.92, "resistivity_times_mean_free_path_1e-16_ohm_m2": 16.2, "lowest_plasma_frequency_eV": 4.67, "highest_plasma_frequency_eV": 5.51, "resistivity_times_mean_free_path_along_best_axis_1e-16_ohm_m2": 14.3, "resistivity_times_mean_free_path_along_worst_axis_1e-16_ohm_m2": 17.6}, "structure": {"cell": {"a": 4.304, "b": 12.773, "c": 6.044}, "sites": [["Li", "2a", 0, 0, 0], ["Li", "4i", 0, 0.3359, 0], ["Li", "4j", 0, 0.3301, 0.5], ["Pd", "4l", 0, 0.5, 0.2406], ["Pd", "8n", 0, 0.1696, 0.2405], ["Sn", "2d", 0, 0, 0.5]], "relaxed_in": "r²SCAN", "starting_structure": "a calculated one from the Open Quantum Materials Database"}, "ground_state": {"method": "r²SCAN", "program": "dft", "energy_above_hull_meV_per_atom": 0, "magnetic_order": "none"}, "notes_on_the_results": {"notes": ["The plasma frequency is 5.51 eV along a, 5.02 along b and 4.67 along c, with a root mean square of 5.08. On their own k-mesh, these sums have 0.22 states per eV and atom at the Fermi level.", "The resistivity times λ is 14.3 × 10⁻¹⁶ Ω m² along a, 17.2 along b and 17.6 along c, with a harmonic mean of 16.2."]}, "run_times": {"this_property": ["r²SCAN single point with band energies, 8 runs (12 atoms, 270 k-points): from 11 s (bands at 88 k-points) to 40 s (bands at 732 k-points) on 16 vCPUs (Intel Xeon), summing to 2.5 min.", "BoltzTraP2, band interpolation and Boltzmann transport, 4 runs (12 atoms, 5 bands): from 13 s (88 irreducible k-points) to 19 s (1,463 irreducible k-points) on 4 vCPUs (AMD EPYC), summing to 58 s.", "Together these used 44 vCPU-minutes."]}}